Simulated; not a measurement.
{"formula": "Ca2IrPt3Al4", "space_group": "P-4m2", "property": "Mössbauer parameters", "of": {"nucleus": "193Ir"}, "method": {"name": "r²SCAN", "program": "dft", "known_error": "These runs use's own PAW data, which differ from the ground state's."}, "notes": ["Spin–orbit coupling is left out, which can move the gradients at and beside Ir and Pt. In our tests it moved some heavy elements' by next to nothing, and Bi's in Bi₂Se₃ by over half."], "structure": {"cell": {"a": 4.232, "c": 10.285}, "sites": [["Ca", "2g", 0, 0.5, 0.2408], ["Ir", "1a", 0, 0, 0], ["Pt", "1b", 0.5, 0.5, 0], ["Pt", "2g", 0, 0.5, 0.6334], ["Al", "1c", 0.5, 0.5, 0.5], ["Al", "1d", 0, 0, 0.5], ["Al", "2g", 0, 0.5, 0.8756]], "relaxed_in": "r²SCAN", "starting_structure": "a calculated one from the Alexandria database"}, "values": {"sites": {"Ir": {"isomer_shift_mm_per_s": 0.22, "quadrupole_splitting_mm_per_s": 2.79, "Vzz_1e21_V_per_m2": 18.1, "asymmetry": 0, "Vzz_axis": "along c"}}}, "ground_state": {"method": "r²SCAN", "program": "dft", "energy_above_hull_meV_per_atom": 10, "magnetic_order": "none"}, "notes_on_the_results": {"notes": ["The parameters are for atoms at rest. Velocities are for the γ ray of 73 keV. The splitting has the sign of eQVzz, for the ground level's tabulated quadrupole moment Q of +751 mb (Stone, IAEA, INDC(NDS)-0833, 2021).", "By Löwdin's projections in the DFT code, Ir's d orbitals hold 8.25 electrons, and dxy + dx²−y² − (dxz + dyz)/2 − dz² is −0.19, with z along the axis of Vzz. These counts move charge from anions to cations, so they compare only between sites with like neighbours, and to about 0.03 electron. A positive imbalance makes Vzz more positive, but uneven p orbitals, which aren't counted, often outweigh it.", "The isomer shift is against Ir metal, from the density at the nucleus by a straight line that is fitted to the measured shifts of 7 sites. So few sites make the known error itself unsure, and five of them are complex ions, which we calculated in salts of our own choice."]}, "run_times": {"this_property": ["r²SCAN single point with electric field gradients (10 atoms, 2,250 k-points): 3.3 min on 4 vCPUs (Intel Xeon).", "r²SCAN single point with electric field gradients on a coarser k-mesh as a check (10 atoms, 968 k-points): 44 s on 4 vCPUs (Intel Xeon).", "r²SCAN single point (10 atoms, 486 k-points): 28 s on 4 vCPUs (AMD EPYC).", "Together these used 18 vCPU-minutes."]}}